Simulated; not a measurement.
{"formula": "Y2FeAl3", "space_group": "R-3m", "property": "magnetic ground state among collinear orders", "method": {"name": "r²SCAN", "program": "dft", "known_error": "On metals of V to Ni other than oxides and halides in our tests, it told rightly whether a magnet has a net moment or is an antiferromagnet in 82 of 96, made strong magnets' net moments 14% too large on average, and gave moments to 13 of 22 that have no magnetic order. Its competing phases and elements may have used any of our builds. Put on one zero, their energies agreed within 0.13 meV per atom in nine of ten, but about one magnetic run in fifty ended in another state."}, "notes": ["The moments are spins alone, and a site's is that within a sphere whose radius is about 0.4 of its atom's shortest bond.", "Moments that are too large can reverse the polarisation's sign, as they do in iron.", "r²SCAN puts the magnetic metals Cr, Fe and Co too low in energy beside many of their compounds, so one that has been made can seem unstable, most of all where that element is among its competing phases.", "In our tests r²SCAN made most magnetic metals' net moments too large, a few by over half. A weak moment can be several times too large, and even a large one may not be real."], "caution": "Some of these results are doubtful; see the notes after them.", "structure": {"cell": {"a": 5.537, "c": 13.184}, "sites": [["Y", "6c", 0, 0, 0.3745], ["Fe", "3a", 0, 0, 0], ["Al", "9d", 0.5, 0, 0.5]], "relaxed_in": "r²SCAN", "starting_structure": "a calculated one from the Materials Project"}, "values": {"magnetic_order": "ferromagnetic", "kind_of_order_is_decided_in_this_method": false, "net_moment_μB_per_formula_unit": 2.52, "magnetisation_T": 0.25, "site_moments_μB": {"Y": -0.05, "Fe": 2.82}, "spin_polarisation_at_fermi_level_percent": -7, "list_of_orders": [{"order": "spins opposed in 1/6 of the Fe–Fe pairs at 5.43 Å", "energy_meV_per_magnetic_atom": -0.3}, {"order": "parallel spins", "energy_meV_per_magnetic_atom": 0}, {"order": "spins opposed in 1/3 of the Fe–Fe pairs at 5.43 Å", "energy_meV_per_magnetic_atom": 25}, {"order": "spins opposed in 2/3 of the Fe–Fe pairs at 5.43 Å", "energy_meV_per_magnetic_atom": 62}, {"order": "spins opposed in all of the Fe–Fe pairs at 5.43 Å", "energy_meV_per_magnetic_atom": 149}]}, "ground_state": {"method": "r²SCAN", "program": "dft", "energy_above_hull_meV_per_atom": 23}, "notes_on_the_results": {"notes": ["By their coarse meshes of k-points, the list's energies can be several meV off.", "The polarisation is averaged over about 0.1 eV, and is negative since it favours the minority spin.", "Another structure of this formula, one from Alexandria in space group P6_3/mmc, lies 11 meV per atom below the crystal.", "The magnetic order is undecided, since the lowest states are too close to rank with confidence. One of them has opposed spins and no net moment, and the values are for another.", "This is the lowest state found from six collinear starts. The list's distances and energies, per Fe, are from rougher runs with fewer k-points, on the structure relaxed from parallel spins. With the two compared states relaxed and with the full k-points, the best other state lies 1.5 meV per Fe higher. The best other state turns over less often than the simplest orders do, as with two layers up and two down, or unevenly, as with one spin in four. The list leaves out the state without moments, which lies at +848.", "In its magnetic order, a distortion strains the crystal by up to 0.2%, which is averaged out in the structure that is given.", "The search for the ground state has two passes, and its times and messages cover both. That descent is used where it ends clearly lower. The competing phases had no such descent, so a magnetic one may have a lower state too, which would raise the crystal against it. Other runs, those with parallel spins too, may have ended in higher fillings of the orbitals with no warning, so the differences between the magnetic orders can be off either way.", "The filling of the orbitals can lower the symmetry, and so split sites and k-points that would be equivalent. The space group, polarity and names of k-points here are those of the structure with any slight distortion averaged out. To within 0.01 Å, the relaxed atoms themselves have the space group C2/m."]}}